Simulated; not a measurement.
{"formula": "Ca3Dy2UN6", "space_group": "C2/m", "property": "orbital make-up of the electronic states", "method": {"name": "r²SCAN, with Löwdin's projections of the states", "program": "our DFT code", "known_error": "In our tests on 61 crystals, our DFT code and VASP agreed within 0.05 eV on a centre and 1 point on a share nine times in ten, but another choice of orbitals often changes a share by 10 to 60% of itself, and typically moves a centre by 0.1 eV, or by 0.3 for an early metal's d and 0.7 for a metal's p."}, "notes": ["Our DFT code projects the states on free atoms' orbitals, made orthogonal by Löwdin's method, and our own script averages over energy, so counts and shares are approximate.", "A shell's centre is the mean energy of the middle 80% of its filled states, over all its element's atoms, and its marks are the means around their 10% and 90% points. Its count includes its share of the bonds, so a formally empty shell has one too.", "What a shell has below the lowest energy that is counted, as in the 2s bands of N, O and F, is left out, so its count can be short.", "Energies are from the valence-band top, and states are counted down to −12 eV. A shell may have gaps between its marks, so its centre is a mean and needn't be a level. Weight in a distant band can pull a mark far out, and the centre too.", "In reality the 5f states of U are much changed by spin–orbit coupling and by correlation, which are left out, so their figures are only a rough guide.", "The shares of the highest filled and the lowest empty state are means over any states that are degenerate with them. Those within 0.3 eV can differ, since a flatter band nearby can outweigh that state.", "The rest of the states lies in shells that aren't named, such as most elements' outer s, or in no orbital, as between the atoms. Most metals' empty p shells aren't projected on, so their neighbours' counts and shares take in part of that weight.", "The empty d shell of Ca is projected on for the shares, and not for the counts.", "The d shells of Ca, Dy and U are wide enough to take in part of the neighbours' states, so their weight in the filled states can be too high.", "The remaining notes are on the crystal's structure and ground state.", "Dy is calculated as trivalent, with its 4f electrons held in the core, so their moment and levels are left out. Its PAW file is pslibrary's, regenerated with an added f projector that was set by agreement with VASP.", "In our tests against measurement, r²SCAN bound U₂N₃ too strongly, by 0.12 to 0.15 eV per atom, though it had UN's formation energy right.", "The gap in r²SCAN is typically 20 to 30% too narrow, by our tests.", "With spin–orbit coupling a gap in r²SCAN is usually too narrow, so it needn't be nearer the real one than the gap without.", "The ground state's values with spin–orbit coupling are our DFT code's without it, plus the changes that VASP finds in r²SCAN, since our DFT code can't add it with our PAW files that hold 4f electrons in the core."], "caution": "The crystal's structure or ground state is in some doubt; see the notes after the results.", "values": {"filled_shells": {"Dy 5d": {"electrons_per_atom": 1.6, "centre_eV": -1.74, "lower_mark_eV": -7.1, "upper_mark_eV": -0.5}, "U 6d": {"electrons_per_atom": 2.0, "centre_eV": -2.29, "lower_mark_eV": -3.2, "upper_mark_eV": -1.3}, "U 5f": {"electrons_per_atom": 2.6, "centre_eV": -0.97, "lower_mark_eV": -3.2, "upper_mark_eV": -0.3}, "N 2p": {"electrons_per_atom": 4.2, "centre_eV": -1.32, "lower_mark_eV": -2.6, "upper_mark_eV": -0.3}}, "shares_within_0.3_eV_of_the_valence_band_top_percent": {"N 2p": 73, "Ca 3d": 9, "U 5f": 8, "Dy 5d": 3, "the rest": 6}, "shares_within_0.3_eV_of_the_conduction_band_bottom_percent": {"U 5f": 86, "Dy 5d": 6, "Ca 3d": 6, "N 2p": 2, "the rest": 1}, "shares_of_the_highest_filled_state_percent": {"N 2p": 80, "Ca 3d": 10, "U 5f": 5, "the rest": 5}, "shares_of_the_lowest_empty_state_percent": {"U 5f": 72, "Ca 3d": 13, "Dy 5d": 11, "N 2p": 2, "U 6d": 1, "the rest": 1}}, "structure": {"cell": {"a": 5.998, "b": 10.391, "c": 6.02, "beta": 109.45}, "sites": [["Ca", "2a", 0, 0, 0], ["Ca", "4g", 0, 0.3331, 0], ["Dy", "4h", 0, 0.1667, 0.5], ["U", "2d", 0, 0.5, 0.5], ["N", "4i", 0.2643, 0, 0.7154], ["N", "8j", 0.2286, 0.3449, 0.7208]], "relaxed_in": "r²SCAN", "starting_structure": "a calculated one from the Alexandria database"}, "ground_state": {"method": "r²SCAN", "program": "our DFT code", "energy_above_hull_meV_per_atom": 0, "magnetic_order_without_4f_moments": "none"}, "notes_on_the_results": {"notes": ["The remaining notes are on the crystal's structure and ground state.", "The ground state's band edges weren't searched for again with spin–orbit coupling, so its gap with that may be too wide."]}, "run_times": {"this_property": ["Our DFT code, r²SCAN single point with density of states, 2 runs (12 atoms, 5×5×5 k-mesh, 1,210-point k-mesh for the density of states): 36 to 39 s each on 16 vCPUs (Intel Xeon).", "Of these, the runs added for the analysis of the shells (methods run: r²SCAN) used 10 vCPU-minutes.", "Of these, the runs added for the analysis of the band edges (methods run: r²SCAN) used 9.6 vCPU-minutes.", "A calculation may also rest on runs that weren't added for it."]}}